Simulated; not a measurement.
{"material": "amorphous SiO₂/largely crystalline HfO₂ with an oxide layer of 50% La and 50% Ra", "family": "dipole layers between amorphous silica and largely crystalline hafnia", "design": {"dopant": "La", "codopant": "Ra", "share": 50}, "added_cations_1e14_per_cm2": {"La": 3.63, "Ra": 3.63}, "method": "Learned potentials made this structure. NEP89 quenched the two films, and PET-MAD relaxed them, and then, with every mass set to 25 u, melted the middle of the stack at 5000 K, held it at 3200 K for 4.5 ps, cooled it to 1400 K in 9 ps and then to 100 K, and relaxed it. r²SCAN at 500 eV (PAW, Γ point, dipole correction) then relaxed it for up to 12 steps, towards 0.12 eV/Å. Atoms tagged 0 stayed where the potentials put them, and those tagged 2 moved as one body. The undoped stacks' and crystalline oxides' values were calculated beforehand in the DFT code, with the same PAW files. A threshold shift is the vacuum step of a blank, which is the same stack with a layer of HfO₂, less this stack's.", "check_against_measurements": "This method missed its check: for six elements, differences between mean shifts were 0.32 V off, where 0.25 was allowed and predicting no change gives 0.44. That supports a large change's direction, and not its size. The other quantities are unchecked. No measured shift was compared for Ra.", "limits": "There is no silicon channel, gate metal or fixed charge, and the layer was put at the interface by hand. The potentials have no explicit long-range electrostatics. PET-MAD's energies favour large dipoles more than r²SCAN's do, so it probably exaggerates differences between layers. The slab's free faces can set its gap. The melt's height is fixed by an assumed volume for each oxide, which the added thickness mostly repeats.", "note": "This is one small glass. Its step scatters from glass to glass by 0.6 to 1.2 V, depending on the layer, so only the mean of many is a prediction. A state's shares are as the DFT code divides it among the atoms, and another division would give other shares.", "zero_of_the_shifts": "The blank only adds HfO₂ to HfO₂, which should shift nothing, yet its vacuum step lies 0.26 ± 0.05 V from that of the stack with no layer, for an unknown cause. So the zero of these shifts is unsure by about that much, and those from the blank were mostly more negative than the measured ones.", "threshold_shift_of_all_cells_V": {"mean": -1.103, "standard_error": 0.084, "cells": 127, "mean_from_the_stack_with_no_layer": -0.842}, "r2SCAN": {"vacuum_step_hafnia_less_silica_eV": 0.381, "slab_gap_eV": 3.433, "highest_filled_state_shares": {"Si": 0.0, "O": 0.93, "Hf": 0.04, "La": 0.0, "Ra": 0.02}, "lowest_empty_state_shares": {"Si": 0.17, "O": 0.67, "Hf": 0.0, "La": 0.12, "Ra": 0.03}, "threshold_shift_V": -1.777, "largest_force_left_eV_per_angstrom": 0.076, "dopants": {"La": {"effective_coordination_number": 4.89, "oxygen_bond_angstrom": 2.378, "share_of_its_oxygens_on_Si": 0.56, "share_of_its_oxygens_on_Hf": 0.44}, "Ra": {"effective_coordination_number": 5.78, "oxygen_bond_angstrom": 2.766, "share_of_its_oxygens_on_Si": 0.29, "share_of_its_oxygens_on_Hf": 0.71}}, "Si_O_Si_bridges": 43, "oxygens_on_one_Si": 10, "O_O_bonds": 0}, "structure_from_the_learned_potentials": {"cell_angstrom": [10.5, 10.5, 30.0], "elements": "Si O O Si O O O O O O O O O O Si O O O O Si O Si O Si O O O Si O O Si O Si Si O O O O O Si O O Si Si Si Si Si O O O O O O Si Si O O O Si Si Si Si O O O O O O Si Si O O O O Hf O O Hf Hf O O Hf O O O O O Hf Hf O O Hf Hf O O Hf O O O O O Hf O O O Hf Hf Hf O O Hf O O O Hf O O O O O O O O Hf O Hf Hf Hf Hf O O O O O O O O Hf Hf Hf Hf O O O La La O O O La Ra La Ra O Ra O O O O O O Ra", "tags": "100111110011010010000000101011011001100100010100000110010011110011111001221221222221111112221121211121212221121212221122112211212111221212221111111111111111111111", "positions_angstrom": [[5.512, 5.783, 9.996], [6.033, 1.217, 6.413], [3.886, 8.082, 8.729], [3.92, 5.11, 14.23], [8.352, 1.417, 14.031], [1.669, 9.11, 13.869], [10.491, 0.728, 9.475], [5.977, 4.578, 11.098], [4.447, 2.524, 8.14], [1.002, 2.716, 5.376], [3.287, 3.694, 13.778], [7.631, 6.138, 12.54], [8.086, 0.843, 8.099], [1.231, 7.84, 9.694], [3.244, 1.565, 8.67], [6.092, 9.52, 7.945], [7.387, 3.554, 13.02], [9.304, 9.105, 8.148], [6.905, 5.936, 6.142], [1.547, 9.244, 5.98], [5.449, 5.414, 8.392], [9.769, 4.477, 8.609], [0.288, 3.91, 7.509], [2.596, 6.413, 6.103], [6.526, 0.898, 11.793], [10.462, 9.365, 5.701], [8.292, 10.265, 10.36], [6.982, 0.121, 7.116], [3.404, 6.378, 13.348], [1.472, 6.341, 11.673], [2.14, 1.703, 5.991], [6.748, 6.858, 10.189], [3.032, 6.799, 11.838], [4.805, 9.402, 8.916], [7.857, 9.764, 6.047], [8.978, 3.416, 9.519], [3.242, 8.393, 11.803], [8.753, 5.523, 7.919], [1.642, 5.239, 5.505], [6.588, 4.912, 12.615], [5.622, 3.816, 6.241], [9.032, 7.354, 6.084], [8.516, 5.862, 6.355], [6.846, 9.997, 11.115], [4.952, 2.414, 6.589], [1.104, 1.076, 10.674], [9.152, 8.893, 6.513], [4.192, 6.049, 6.084], [2.104, 0.169, 5.439], [2.278, 7.878, 5.398], [9.487, 4.816, 5.494], [2.58, 1.752, 10.148], [1.461, 10.179, 11.369], [5.515, 5.344, 6.756], [2.284, 7.912, 8.48], [5.48, 9.534, 10.371], [2.138, 6.531, 7.658], [2.01, 1.713, 7.627], [9.143, 10.472, 8.983], [2.415, 9.603, 12.579], [0.396, 6.696, 10.496], [7.84, 7.245, 11.362], [3.814, 0.082, 8.507], [1.738, 9.137, 7.584], [9.415, 7.273, 10.969], [0.446, 2.116, 11.666], [4.068, 6.168, 10.696], [5.639, 1.873, 14.225], [7.144, 2.44, 14.304], [0.465, 4.179, 5.919], [3.65, 2.209, 5.642], [7.301, 8.668, 11.99], [7.427, 10.054, 24.557], [2.179, 3.042, 24.574], [7.429, 8.477, 20.503], [2.179, 10.047, 24.562], [4.622, 6.539, 24.624], [2.627, 8.296, 20.439], [6.051, 3.043, 23.083], [9.866, 3.046, 24.62], [7.426, 3.05, 24.551], [0.806, 10.048, 23.091], [9.868, 6.55, 24.614], [9.934, 6.809, 17.134], [9.093, 5.097, 19.262], [1.118, 10.062, 20.973], [4.416, 10.074, 16.698], [10.276, 3.01, 19.302], [7.527, 4.666, 20.474], [2.179, 6.55, 24.573], [4.622, 3.037, 24.618], [0.808, 3.049, 23.1], [2.521, 4.765, 20.462], [8.8, 10.06, 20.748], [10.192, 4.797, 22.805], [4.858, 10.148, 18.618], [2.215, 8.295, 22.611], [9.036, 1.253, 18.915], [6.267, 10.078, 20.949], [1.068, 3.068, 20.922], [7.463, 8.297, 22.606], [0.068, 6.541, 19.082], [10.19, 8.299, 22.799], [1.136, 8.338, 19.018], [2.218, 4.8, 22.618], [8.721, 8.298, 24.188], [3.471, 1.29, 24.196], [7.62, 1.241, 20.461], [1.033, 1.276, 19.006], [7.465, 4.805, 22.602], [2.473, 1.276, 20.493], [4.622, 10.04, 24.621], [0.976, 6.485, 20.938], [9.868, 10.048, 24.614], [8.718, 1.298, 24.185], [7.462, 1.298, 22.599], [6.544, 4.314, 18.726], [3.631, 2.999, 20.83], [10.19, 1.301, 22.801], [4.935, 1.291, 22.799], [3.634, 10.122, 20.486], [6.28, 3.018, 20.97], [4.94, 4.794, 22.808], [3.471, 8.289, 24.196], [7.418, 3.128, 15.736], [5.023, 2.921, 19.331], [8.718, 4.797, 24.188], [10.304, 10.048, 19.391], [6.052, 10.043, 23.088], [8.774, 3.002, 20.671], [1.152, 4.764, 18.88], [3.724, 8.454, 18.684], [2.215, 1.302, 22.611], [4.939, 8.291, 22.806], [7.677, 9.696, 16.055], [7.428, 6.549, 24.567], [6.292, 1.299, 18.889], [0.809, 6.548, 23.096], [6.057, 6.544, 23.093], [3.474, 4.791, 24.201], [8.312, 8.299, 17.291], [9.05, 7.994, 19.332], [3.722, 4.295, 18.648], [5.527, 5.105, 13.788], [8.806, 1.14, 16.504], [8.387, 4.883, 16.882], [6.667, 8.816, 18.591], [9.984, 9.727, 17.365], [7.244, 6.814, 16.543], [8.727, 2.23, 11.398], [5.666, 9.514, 14.524], [4.337, 2.196, 12.365], [4.991, 6.42, 17.895], [0.173, 5.371, 9.647], [2.42, 3.205, 16.658], [10.063, 3.164, 17.245], [3.542, 0.24, 12.914], [3.713, 1.464, 18.691], [3.678, 5.398, 15.776], [6.711, 6.555, 20.792], [3.54, 6.478, 20.471], [1.934, 8.877, 16.35]]}, "structure_after_r2SCAN": {"cell_angstrom": [10.5, 10.5, 30.0], "elements": "Si O O Si O O O O O O O O O O Si O O O O Si O Si O Si O O O Si O O Si O Si Si O O O O O Si O O Si Si Si Si Si O O O O O O Si Si O O O Si Si Si Si O O O O O O Si Si O O O O Hf O O Hf Hf O O Hf O O O O O Hf Hf O O Hf Hf O O Hf O O O O O Hf O O O Hf Hf Hf O O Hf O O O Hf O O O O O O O O Hf O Hf Hf Hf Hf O O O O O O O O Hf Hf Hf Hf O O O La La O O O La Ra La Ra O Ra O O O O O O Ra", "tags": "100111110011010010000000101011011001100100010100000110010011110011111001221221222221111112221121211121212221121212221122112211212111221212221111111111111111111111", "positions_angstrom": [[5.532, 5.752, 10.006], [6.033, 1.217, 6.413], [3.886, 8.082, 8.729], [4.027, 5.09, 14.275], [8.555, 1.313, 13.791], [1.766, 9.15, 13.948], [10.504, 0.684, 9.533], [6.011, 4.548, 11.096], [4.447, 2.524, 8.14], [1.002, 2.716, 5.376], [3.473, 3.612, 13.946], [7.731, 6.063, 12.47], [8.086, 0.843, 8.099], [1.239, 7.853, 9.689], [3.244, 1.565, 8.67], [6.092, 9.52, 7.945], [7.461, 3.504, 13.025], [9.304, 9.105, 8.148], [6.905, 5.936, 6.142], [1.547, 9.244, 5.98], [5.449, 5.414, 8.392], [9.769, 4.477, 8.609], [0.288, 3.91, 7.509], [2.596, 6.413, 6.103], [6.561, 0.847, 11.784], [10.462, 9.365, 5.701], [8.282, 10.208, 10.332], [6.982, 0.121, 7.116], [3.389, 6.218, 13.298], [1.48, 6.306, 11.635], [2.14, 1.703, 5.991], [6.771, 6.824, 10.163], [3.046, 6.745, 11.831], [4.805, 9.402, 8.916], [7.857, 9.764, 6.047], [8.995, 3.411, 9.508], [3.26, 8.33, 11.829], [8.753, 5.523, 7.919], [1.642, 5.239, 5.505], [6.67, 4.858, 12.602], [5.622, 3.816, 6.241], [9.032, 7.354, 6.084], [8.516, 5.862, 6.355], [6.854, 9.946, 11.106], [4.952, 2.414, 6.589], [1.164, 1.051, 10.715], [9.152, 8.893, 6.513], [4.192, 6.049, 6.084], [2.104, 0.169, 5.439], [2.278, 7.878, 5.398], [9.487, 4.816, 5.494], [2.596, 1.754, 10.137], [1.57, 10.18, 11.413], [5.515, 5.344, 6.756], [2.284, 7.912, 8.48], [5.489, 9.496, 10.361], [2.138, 6.531, 7.658], [2.01, 1.713, 7.627], [9.151, 10.47, 8.991], [2.515, 9.576, 12.639], [0.413, 6.692, 10.475], [7.873, 7.206, 11.328], [3.814, 0.082, 8.507], [1.738, 9.137, 7.584], [9.438, 7.282, 10.92], [0.5, 2.1, 11.69], [4.08, 6.141, 10.662], [5.911, 1.817, 14.348], [7.431, 2.338, 14.318], [0.465, 4.179, 5.919], [3.65, 2.209, 5.642], [7.318, 8.614, 11.966], [8.08, 9.775, 24.498], [2.832, 2.764, 24.515], [8.037, 8.195, 20.437], [2.832, 9.768, 24.503], [5.276, 6.261, 24.564], [3.224, 8.036, 20.372], [6.705, 2.764, 23.024], [10.52, 2.768, 24.561], [8.08, 2.771, 24.491], [1.46, 9.769, 23.032], [10.521, 6.271, 24.555], [10.568, 6.538, 17.08], [9.713, 4.812, 19.232], [1.73, 9.803, 20.898], [4.942, 9.8, 16.693], [10.871, 2.754, 19.246], [8.139, 4.385, 20.421], [2.832, 6.271, 24.514], [5.276, 2.758, 24.559], [1.462, 2.77, 23.04], [3.147, 4.501, 20.388], [9.428, 9.778, 20.621], [10.845, 4.518, 22.746], [5.416, 9.891, 18.57], [2.868, 8.016, 22.552], [9.627, 0.998, 18.792], [6.908, 9.801, 20.908], [1.684, 2.798, 20.855], [8.117, 8.018, 22.547], [0.663, 6.277, 19.037], [10.843, 8.02, 22.74], [1.715, 8.072, 18.954], [2.871, 4.521, 22.559], [9.375, 8.019, 24.129], [4.124, 1.011, 24.137], [8.232, 0.956, 20.377], [1.634, 1.038, 18.936], [8.118, 4.526, 22.542], [3.091, 1.02, 20.434], [5.275, 9.761, 24.562], [1.592, 6.221, 20.878], [10.521, 9.769, 24.554], [9.371, 1.019, 24.126], [8.115, 1.019, 22.54], [7.174, 4.039, 18.676], [4.26, 2.731, 20.807], [10.844, 1.022, 22.742], [5.588, 1.012, 22.74], [4.246, 9.87, 20.457], [6.906, 2.744, 20.917], [5.594, 4.515, 22.749], [4.124, 8.011, 24.137], [7.936, 2.923, 15.713], [5.632, 2.659, 19.291], [9.372, 4.518, 24.129], [10.941, 9.814, 19.284], [6.706, 9.764, 23.029], [9.391, 2.709, 20.612], [1.751, 4.491, 18.816], [4.296, 8.194, 18.659], [2.868, 1.023, 22.552], [5.592, 8.012, 22.746], [8.233, 9.558, 16.047], [8.082, 6.27, 24.508], [6.872, 1.016, 18.853], [1.462, 6.269, 23.037], [6.711, 6.265, 23.034], [4.127, 4.512, 24.142], [8.878, 8.094, 17.227], [9.606, 7.659, 19.254], [4.336, 4.041, 18.631], [5.616, 5.129, 13.754], [9.534, 0.882, 16.339], [8.98, 4.659, 16.878], [7.253, 8.556, 18.537], [10.583, 9.459, 17.271], [7.884, 6.61, 16.424], [8.79, 2.158, 11.423], [6.153, 9.526, 14.562], [4.516, 2.118, 12.546], [5.6, 6.186, 17.884], [0.193, 5.384, 9.605], [2.937, 2.904, 16.722], [10.646, 2.905, 17.154], [3.707, 0.155, 12.919], [4.303, 1.224, 18.656], [3.865, 5.529, 15.787], [7.332, 6.27, 20.75], [4.143, 6.215, 20.43], [2.431, 8.146, 16.276]]}, "run_times": ["melt and quench of 2 cells with the learned potential PET-MAD, 64 runs (162 atoms): 2,928 to 5,736 s each on 4 vCPUs (AMD EPYC, Intel Xeon).", "r²SCAN relaxation, 128 runs (162 atoms): 255 to 2,929 s each on 16 vCPUs (AMD EPYC, Intel Xeon).", "HSE06 single point, 4 runs (162 atoms): 498 to 577 s each on 16 vCPUs (AMD EPYC)."]}